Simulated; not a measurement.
{"formula": "NiAu2GeO4", "space_group": "P2/m", "property": "band gap", "method": {"name": "HSE06, without phonons or spin–orbit coupling", "program": "dft", "known_error": "In our tests on 44 magnetic insulators of 3d metals, HSE06 missed the measured gap, mostly an edge of absorption, by 0.7 eV on average, and was usually too wide."}, "notes": ["Those differ slightly, which adds to the error of any difference between the runs, and can by itself fail a check.", "Whether the gap is direct is judged in the zone of the magnetic cell, which is twice as large as the crystal's primitive cell and folds its bands.", "HSE06 can hold up moments and open a false gap in a compound that is really a metal, as many with one d electron or a mixed valence are.", "HSE06 with spin–orbit coupling isn't set up here for magnets.", "Spin–orbit coupling, which is left out, may change this gap.", "The remaining notes are on the crystal's structure and ground state.", "The ground state's two gaps alone don't show whether spin–orbit coupling has inverted the bands.", "r²SCAN+U can choose the wrong magnetic order, or give one to a crystal that really has none."], "structure": {"cell": {"a": 5.226, "b": 2.977, "c": 6.428, "beta": 107.55}, "sites": [["Ni", "1a", 0, 0, 0], ["Au", "1f", 0, 0.5, 0.5], ["Au", "1g", 0.5, 0, 0.5], ["Ge", "1e", 0.5, 0.5, 0], ["O", "2m", 0.4096, 0, 0.161], ["O", "2n", 0.1369, 0.5, 0.8411]], "relaxed_in": "r²SCAN+U (U = 2.4 eV on Ni)", "starting_structure": "a calculated one, made by putting other elements into a structure from the Materials Project or the Crystallography Open Database and relaxing it with the learned potential PET-OMat"}, "values": {"band_gap_eV": 0.92, "gap_type": "indirect", "least_direct_gap_eV": 1.06, "band_gap_with_spin_orbit_eV": null, "sizes_of_the_largest_moments_within_atomic_spheres_μB": {"Ni": 1.7}}, "ground_state": {"method": "r²SCAN+U", "program": "dft", "energy_above_hull_meV_per_atom": 22, "band_gap_eV": 0.18, "band_gap_with_spin_orbit_eV": 0.15, "magnetic_order": "antiferromagnetic"}, "run_times": {"this_property": ["HSE06 single point with band energies, 2 runs (16 atoms, 36 k-points, spin-polarised): 50 s (bands at 4 k-points) and 58 s (bands at 5 k-points) on 16 vCPUs (AMD EPYC).", "PBEsol+U single point, 2 runs (16 atoms, 18 k-points, spin-polarised): 9 to 13 s each on 4 vCPUs (AMD EPYC).", "PBEsol+U search for the lowest filling of the orbitals (16 atoms, 18 k-points, spin-polarised, light settings): 11 s on 4 vCPUs (AMD EPYC).", "HSE06 single point with band energies (16 atoms, 36 k-points, bands at 4 k-points, spin-polarised): 67 min on 16 vCPUs (AMD EPYC).", "Together these used 18 vCPU-hours."]}}